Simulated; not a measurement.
{"formula": "Fe4Rh4Pd5", "space_group": "I4/m", "property": "electric field gradients and quadrupole couplings", "method": {"name": "r²SCAN", "program": "our DFT code", "known_error": "In our tests on 74 crystals, none a known magnet or with a U, 83 quadrupole couplings lay typically 10% from the measured ones, but small ones can be far off, and in four salts with nearly degenerate d orbitals Fe's Mössbauer splittings were mostly 1.6 to 3 times too large."}, "notes": ["The gradients are for atoms at rest. Vzz is the tensor's principal value of largest size. A coupling is the size of eQVzz/h, for the isotope's tabulated quadrupole moment Q (Stone, IAEA, INDC(NDS)-0833, 2021). A site's number counts its element's sites in the structure's order.", "The gradients are those of the magnetic state, whose order, uneven filling of the orbitals or slight distortion can give a site a gradient or an asymmetry that the structure's symmetry forbids. Where it makes a site's atoms differ, the largest is given. An NQR line leaves out the hyperfine field of that order, which would split it.", "The remaining notes are on the crystal's structure and ground state.", "r²SCAN puts the magnetic metals Cr, Fe and Co too low in energy beside many of their compounds, so one that has been made can seem unstable, most of all where that element is among its competing phases.", "r²SCAN can give a metal moments that are too large, or that the real one lacks, and can choose the wrong order."], "caution": "Some of these results are doubtful; see the notes after them.", "structure": {"cell": {"a": 9.631, "c": 3.924}, "sites": [["Fe", "8h", 0.1403, 0.2346, 0], ["Rh", "8h", 0.0884, 0.6146, 0], ["Pd", "2a", 0, 0, 0], ["Pd", "8h", 0.309, 0.4426, 0]], "relaxed_in": "r²SCAN", "starting_structure": "a calculated one from the Alexandria database"}, "values": {"sites": {"Fe": {"Vzz_1e21_V_per_m2": -2.32, "asymmetry": 0.13}, "Rh": {"Vzz_1e21_V_per_m2": 2.31, "asymmetry": 0.02}, "Pd1": {"Vzz_1e21_V_per_m2": -3.31, "asymmetry": 0.0, "Vzz_axis": "along c", "isotope": "105Pd", "quadrupole_coupling_size_MHz": 52.9, "highest_NQR_line_MHz": 15.9}, "Pd2": {"Vzz_1e21_V_per_m2": -2.11, "asymmetry": 0.67, "Vzz_axis": "at right angles to c", "isotope": "105Pd", "quadrupole_coupling_size_MHz": 33.6, "highest_NQR_line_MHz": 9.39}}}, "ground_state": {"method": "r²SCAN", "program": "our DFT code", "energy_above_hull_meV_per_atom": 75, "magnetic_order": "ferromagnetic"}, "notes_on_the_results": {"notes": ["By Löwdin's projections, Pd1's d orbitals hold 9.35 electrons, and dxy + dx²−y² − (dxz + dyz)/2 − dz² is +0.01, with z along the axis of Vzz; Pd2's d orbitals hold 9.31 electrons, and dxy + dx²−y² − (dxz + dyz)/2 − dz² is +0.02, with z along the axis of Vzz. These counts move charge from anions to cations, so they compare only between sites with like neighbours, and to about 0.03 electron. A positive imbalance makes Vzz more positive, but uneven p orbitals, which aren't counted, often outweigh it.", "The gradient at Pd1 and Pd2 is what is left of large parts that cancel. In our repeats of gradients over 0.3 × 10²¹ V/m² that passed our other checks, our DFT code's and VASP's sizes differed by over a quarter at 3 of 36 sites of Pd and 12 of 55 of Pt.", "At Fe and Rh, a coarser mesh of k-points may change the gradient by up to a quarter, or by 0.04 × 10²¹ V/m² where it is small.", "The remaining notes are on the crystal's structure and ground state.", "The ground state leaves out spin–orbit coupling, which is strong on Rh, and can change or remove the moments, and with them the order and any gap."]}, "run_times": {"this_property": ["Our DFT code, r²SCAN single point with electric field gradients, 2 runs (13 atoms, spin-polarised): 51 s (1,029 k-points) and 85 s (648 k-points) on 16 vCPUs.", "Our DFT code, r²SCAN single point (13 atoms, 648 k-points, spin-polarised): 58 s on 16 vCPUs (AMD EPYC).", "Together these used 52 vCPU-minutes."]}}